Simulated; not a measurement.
{"formula": "Mn3GeI8", "space_group": "R-3m", "property": "magnetic ordering temperature, exchange couplings and magnons", "method": {"name": "r²SCAN+U+rVV10 (U = 1.7 eV on Mn) fit to collinear orders' energies, with a classical Monte Carlo", "program": "The DFT code and UppASD 6.0.2", "known_error": "On oxides and fluorides with a U it was mostly too low, and came within a quarter of the measured ordering temperature for 7 of 9 in our first test but only 1 of 11 in a second, where it gave 0.1 to 2 times the measured one, and it was far too high for a ferromagnetic iodide."}, "notes": ["These values belong to the calculated collinear order, which may well not be the real one, and another order would have others.", "The couplings are from the energies of collinear orders, with the relaxed crystal held. 15 runs were made, in cells of up to 24 atoms. The k-meshes have 12 to 24 points.", "The model leaves out anisotropy, which can hold a collinear order against a small gain.", "The Curie–Weiss temperature is much rougher than an ordering temperature, and can have the wrong sign where couplings compete.", "A coupling's neighbours are the number of such pairs that an atom of its first site has, on average.", "With the same couplings, quantum spins S would have mean-field and Curie–Weiss temperatures (S + 1)/S times as large as these classical ones.", "With a U the couplings and magnons may still be too strong. Classical spins order too low, which can hide that in the temperature.", "The values leave out spin–orbit coupling.", "The remaining notes are on the crystal's structure and ground state.", "In our tests on five chlorides and bromides, the gap in r²SCAN with a U was up to 1.5 eV too narrow.", "r²SCAN+U+rVV10 can choose the wrong magnetic order, or give one to a crystal that really has none."], "caution": "Some of these results are doubtful; see the notes after them.", "values": {"neel_temperature_K": null, "mean_field_temperature_K": null, "curie_weiss_temperature_K": -2.0, "model_keeps_the_order": false, "magnon_bandwidth_meV": null, "mean_spins_with_what_they_induce_μB": {"Mn": 5.0}, "chief_couplings": [{"pair": "Mn–Mn", "distance_Å": 4.17, "neighbours": 4, "spins": "parallel", "J_meV": 0.71}, {"pair": "Mn–Mn", "distance_Å": 7.22, "neighbours": 4, "spins": "parallel", "J_meV": -0.09}, {"pair": "Mn–Mn", "distance_Å": 7.28, "neighbours": 4, "spins": "opposed", "J_meV": -0.07}, {"pair": "Mn–Mn", "distance_Å": 8.34, "neighbours": 4, "spins": "parallel", "J_meV": -0.32}, {"pair": "Mn–Mn", "distance_Å": 8.34, "neighbours": 2, "spins": "parallel", "J_meV": -0.21}, {"pair": "Mn–Mn", "distance_Å": 8.39, "neighbours": 2, "spins": "opposed", "J_meV": -0.2}, {"pair": "Mn–Mn", "distance_Å": 8.39, "neighbours": 4, "spins": "opposed", "J_meV": -0.15}]}, "structure": {"cell": {"a": 8.335, "c": 20.613}, "sites": [["Mn", "9d", 0.5, 0, 0.5], ["Ge", "3b", 0, 0, 0.5], ["I", "6c", 0, 0, 0.2472], ["I", "18h", 0.1634, 0.8366, 0.0847]], "relaxed_in": "r²SCAN+U+rVV10 (U = 1.7 eV on Mn)", "starting_structure": "a calculated one from the Alexandria database"}, "ground_state": {"method": "r²SCAN+U+rVV10", "program": "dft", "energy_above_hull_meV_per_atom": 2, "magnetic_order": "antiferromagnetic"}, "notes_on_the_results": {"notes": ["They are fitted to E = −Σ J e·e over pairs of unit vectors, so a positive J favours parallel spins. There are 7 couplings, out to 8.4 Å, which take in those of longer bonds. The fit misses the energies by 0.06 meV per spin, where those energies span 2.8 meV per spin. So large a misfit could hide weak couplings that matter, so the results are rough.", "All of one atom's couplings add up to: Mn +2.08 meV. In such a sum each counts as positive where it favours this order. In the model, parallel spins lie 1.3 meV per spin above this order, with the structure held.", "Cooled in UppASD, the model ends in a spiral or canted state, 0.30 meV per spin below this order. That gain is 22.5% of the cooled state's energy. In that state the Mn–Mn pairs at 4.17 Å that are parallel in this order have a mean cosine of +0.64, and the Mn–Mn pairs at 8.34 Å that are parallel in this order have a mean cosine of −0.08.", "In a classical Monte Carlo (UppASD) the cooled state orders at 4.0 K, against 10 K in mean field. Since that state isn't the collinear order that was calculated, neither of its temperatures is given as a value.", "The remaining notes are on the crystal's structure and ground state.", "The crystal's relaxation began in space group C2/m with 12 atoms in the primitive cell, and ended within 0.03 Å of the higher symmetry of space group R-3m."]}, "run_times": {"this_property": ["r²SCAN+U+rVV10 single point, 14 runs (spin-polarised): from 11 s (24 atoms, 12 k-points) to 22 s (24 atoms, 15 k-points) on 16 vCPUs, summing to 4.1 min.", "r²SCAN+U+rVV10 single point (12 atoms, 24 k-points, spin-polarised): 32 s on 4 vCPUs (Intel Xeon).", "UppASD, classical Heisenberg Monte Carlo temperature scan with the model's ground state (6 spins and 72 couplings per cell, supercells of some thousands of spins): 42 s on 16 vCPUs (Intel Xeon).", "Together these used 79 vCPU-minutes."]}}